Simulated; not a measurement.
{"formula": "Ca2LaTi2O7", "space_group": "I4/mmm", "property": "relaxed structure and formation energy", "method": {"name": "r²SCAN+U (U = 1.4 eV on Ti)", "program": "dft", "known_error": "On oxides and halides with a U in our tests, it missed measured formation enthalpies by 0.03 eV per atom and volumes by 1% on average. Its competing phases and elements may have used any of our builds. Put on one zero, their energies agreed within 0.13 meV per atom in nine of ten, but about one magnetic run in fifty ended in another state."}, "notes": ["A learned potential took the relaxation's first steps, and DFT finished it. No distortion of lower symmetry was looked for, except any that an order of spins or orbitals brings, so the crystal may be unstable against one.", "The hull is built from a list of measured and predicted phases of these elements, in the same method. Most of those were relaxed by a learned potential and then loosely by DFT, which in a few left the potential's cell as it was.", "The energies of the metals with a U, and of O₂, F₂ and Cl₂, each have a shift that is fitted to measured formation enthalpies.", "The states at the Fermi level are averaged over about 0.1 eV.", "A label such as O1 counts that element's sites, in the structure's order.", "The formation energy is relative to fcc Ca, double hcp La, Ti's fitted energy and O₂'s fitted energy.", "Our list of phases has no other structure of this formula, so none was compared.", "r²SCAN+U can choose the wrong magnetic order, or give one to a crystal that really has none."], "caution": "Some of these results are doubtful; see the notes after them.", "values": {"formation_energy_eV_per_atom": -3.43, "energy_above_hull_meV_per_atom": 52, "band_gap_eV": 0.0, "states_at_fermi_level_per_eV_per_atom": 0.08, "unenhanced_sommerfeld_coefficient_mJ_per_K2_per_mol_of_atoms": 0.19, "density_g_per_cm3": 4.75, "volume_Å3_per_atom": 12.44, "magnetic_order": "antiferromagnetic", "kind_of_order_is_decided_in_this_method": true, "net_moment_μB_per_formula_unit": 0.0, "dimensions_of_bonding": 3, "is_polar": false, "nearest_neighbours_Å": {"Ti–O": 1.9, "Ca–O": 2.23, "La–O": 2.72}, "neighbours": {"Ca": "9 O (1 at 2.23, 4 at 2.60 and 4 at 2.79 Å)", "La": "12 O (8 at 2.72 and 4 at 2.77 Å) [LaO₁₂ cuboctahedron]", "Ti": "6 O (1 at 1.90, 4 at 1.96 and 1 at 2.03 Å) [TiO₆ octahedron, angles 86 to 94°]", "O1": "2 Ti at 2.03 Å (180° apart) and 4 La at 2.77 Å", "O2": "1 Ti at 1.90 Å and 5 Ca (1 at 2.23 and 4 at 2.79 Å)", "O3": "2 Ti at 1.96 Å (172° apart), 2 Ca at 2.60 Å and 2 La at 2.72 Å"}, "shortest_distances_of_other_pairs_Å": {"Ca–Ti": 3.18, "La–Ti": 3.43, "Ca–La": 3.6, "Ca–Ca": 3.77, "La–La": 3.91, "Ti–Ti": 3.91}, "lowest_mixture_of_other_formulas": [{"formula": "CaLaTi2O6", "space_group": "Pc", "share_of_atoms": 0.833, "formation_energy_eV_per_atom": -3.519, "structure_is_by_analogy": true}, {"formula": "CaO", "space_group": "Fm-3m", "share_of_atoms": 0.167, "formation_energy_eV_per_atom": -3.293, "structure_is_from": "the Materials Project"}], "energy_above_that_mixture_meV_per_atom": 52}, "structure": {"cell": {"a": 3.911, "c": 19.509}, "sites": [["Ca", "4e", 0, 0, 0.1844], ["La", "2a", 0, 0, 0], ["Ti", "4e", 0, 0, 0.396], ["O", "2b", 0, 0, 0.5], ["O", "4e", 0, 0, 0.2985], ["O", "8g", 0, 0.5, 0.0968]], "relaxed_in": "r²SCAN+U (U = 1.4 eV on Ti)", "before_relaxation": {"source": "a calculated one, made by putting other elements into a structure from the Materials Project or the Crystallography Open Database and relaxing it with the learned potential PET-OMat", "space_group": "I4/mmm", "cell": {"a": 3.915, "c": 19.792}, "sites": [["Ca", "4e", 0, 0, 0.186], ["La", "2a", 0, 0, 0], ["Ti", "4e", 0, 0, 0.3971], ["O", "2b", 0, 0, 0.5], ["O", "4e", 0, 0, 0.299], ["O", "8g", 0, 0.5, 0.097]]}}, "notes_on_the_results": {"notes": ["Through its 9 O, Ca shares faces with 4 Ca, 1 La and 4 Ti, edges with 4 Ca, and corners with 4 Ca, 4 La and 1 Ti. Through its 12 O, La shares faces with 2 Ca, 4 La and 8 Ti, and corners with 8 Ca and 4 La. Through its 6 O, Ti shares faces with 4 Ca and 4 La, and corners with 1 Ca and 5 Ti (Ti–O–Ti 172 to 180°).", "In its magnetic order, a distortion strains the crystal by up to 0.3%, which is averaged out in the structure that is given.", "Occupations of the d shells' natural orbitals, out of 1 for each spin, with U = 1.4 eV on Ti: Ti, majority 0.54, 0.28, 0.25, 0.16 × 2 and minority 0.27, 0.25, 0.16, 0.15 × 2.", "The electrons with a U may settle in several states, and this is the lowest that a search found in this cell.", "Its Fermi level lies about 0.9 eV above a gap of about 2.7 eV, with 2 electrons between them for every 24 atoms.", "The crystal comes out as a metal with its U, which suits insulators: a U favours moments, and an order of charges or orbitals that would open a gap can be missed."]}, "run_times": {"relaxation_and_ground_state": ["The learned potential PET-MAD, first guess at the structure, which DFT may not use (12 atoms): 10 s on 4 vCPUs (Intel Xeon).", "r²SCAN+U single point, 9 runs: from 8 s (12 atoms, 243 k-points, light settings) to 27 s (12 atoms, 72 k-points, spin-polarised) on 4 vCPUs (AMD EPYC), summing to 2.3 min.", "r²SCAN+U single point, 10 runs (spin-polarised): from 11 s (24 atoms, 100 k-points, light settings) to 41 s (24 atoms, 360 k-points) on 16 vCPUs (AMD EPYC), summing to 2.9 min.", "r²SCAN+U search for the lowest filling of the orbitals, 2 runs (spin-polarised, light settings): 17 s (24 atoms, 10 k-points) and 74 s (12 atoms, 25 k-points) on 4 vCPUs (AMD EPYC).", "r²SCAN+U relaxation, 2 runs (spin-polarised): 25 s (12 atoms, 256 k-points, 11 steps) and 29 s (24 atoms, 144 k-points, 5 steps) on 16 vCPUs (AMD EPYC).", "r²SCAN+U single point with band energies (24 atoms, 360 k-points, bands at 225 k-points, spin-polarised): 58 s on 16 vCPUs (AMD EPYC).", "Together these used 92 vCPU-minutes."]}}